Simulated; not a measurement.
{"formula": "BaPdIn2Si", "space_group": "I4mm", "property": "Bader charges", "method": {"name": "r²SCAN, with Bader's analysis of the density", "program": "our DFT code", "known_error": "In our tests on over 100 crystals, our DFT code's and VASP's mean charges of an element differed by 0.01 e in the median, and by about 0.3 e at most, in perchlorates, where our DFT code's match a calculation with all the electrons."}, "notes": ["A Bader charge is not an oxidation state: in a salt it's usually smaller, and in an alloy it also counts how the atoms share the space.", "Our own script averages the atoms' charges, and gives any maximum of the density on a bond between two like atoms of a non-metal or metalloid to those atoms.", "Electrons between the atoms, as in an electride, count as an atom's unless the density has a maximum there."], "values": {"mean_charges_e": {"Ba": 1.25, "Pd": -0.95, "In": 0.17, "Si": -0.64}, "mean_basin_volumes_Å3": {"Ba": 26.1, "Pd": 24.5, "In": 23.4, "Si": 24.7}}, "structure": {"cell": {"a": 4.62, "c": 11.453}, "sites": [["Ba", "2a", 0, 0, 0], ["Pd", "2a", 0, 0, 0.3788], ["In", "4b", 0, 0.5, 0.2473], ["Si", "2a", 0, 0, 0.5905]], "relaxed_in": "r²SCAN", "starting_structure": "a calculated one from the Open Quantum Materials Database"}, "ground_state": {"method": "r²SCAN", "program": "our DFT code", "energy_above_hull_meV_per_atom": 56, "magnetic_order": "none"}, "run_times": {"this_property": ["Our DFT code, r²SCAN single point with Bader charges (5 atoms, 864 k-points): 34 s on 4 vCPUs (Intel Xeon)."]}}